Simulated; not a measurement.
{"material": "amorphous SiO₂/largely crystalline HfO₂ with an oxide layer of 75% Lu and 25% Sn", "family": "dipole layers between amorphous silica and largely crystalline hafnia", "design": {"dopant": "Sn", "codopant": "Lu", "share": 75}, "added_cations_1e14_per_cm2": {"Lu": 5.44, "Sn": 1.81}, "method": "Learned potentials made this structure. NEP89 quenched the two films, and PET-MAD relaxed them, and then, with every mass set to 25 u, melted the middle of the stack at 5000 K, held it at 3200 K for 4.5 ps, cooled it to 1400 K in 9 ps and then to 100 K, and relaxed it. r²SCAN at 500 eV (PAW, Γ point, dipole correction) then relaxed it for up to 12 steps, towards 0.12 eV/Å. Atoms tagged 0 stayed where the potentials put them, and those tagged 2 moved as one body. The undoped stacks' and crystalline oxides' values were calculated beforehand in the DFT code, with the same PAW files. A threshold shift is the vacuum step of a blank, which is the same stack with a layer of HfO₂, less this stack's.", "check_against_measurements": "This method missed its check: for six elements, differences between mean shifts were 0.32 V off, where 0.25 was allowed and predicting no change gives 0.44. That supports a large change's direction, and not its size. The other quantities are unchecked. No measured shift was compared for Lu. No measured shift was compared for Sn.", "limits": "There is no silicon channel, gate metal or fixed charge, and the layer was put at the interface by hand. The potentials have no explicit long-range electrostatics. PET-MAD's energies favour large dipoles more than r²SCAN's do, so it probably exaggerates differences between layers. The slab's free faces can set its gap. The melt's height is fixed by an assumed volume for each oxide, which the added thickness mostly repeats.", "note": "This is one small glass. Its step scatters from glass to glass by 0.6 to 1.2 V, depending on the layer, so only the mean of many is a prediction. A state's shares are as the DFT code divides it among the atoms, and another division would give other shares.", "zero_of_the_shifts": "The blank only adds HfO₂ to HfO₂, which should shift nothing, yet its vacuum step lies 0.26 ± 0.05 V from that of the stack with no layer, for an unknown cause. So the zero of these shifts is unsure by about that much, and those from the blank were mostly more negative than the measured ones.", "threshold_shift_of_all_cells_V": {"mean": -0.332, "standard_error": 0.072, "cells": 120, "mean_from_the_stack_with_no_layer": -0.061}, "r2SCAN": {"vacuum_step_hafnia_less_silica_eV": -0.842, "slab_gap_eV": 3.422, "highest_filled_state_shares": {"Si": 0.0, "O": 0.95, "Hf": 0.05, "Lu": 0.0, "Sn": 0.0}, "lowest_empty_state_shares": {"Si": 0.04, "O": 0.55, "Hf": 0.13, "Lu": 0.07, "Sn": 0.21}, "threshold_shift_V": -0.999, "largest_force_left_eV_per_angstrom": 0.049, "dopants": {"Lu": {"effective_coordination_number": 5.18, "oxygen_bond_angstrom": 2.223, "share_of_its_oxygens_on_Si": 0.55, "share_of_its_oxygens_on_Hf": 0.41}, "Sn": {"effective_coordination_number": 5.62, "oxygen_bond_angstrom": 2.068, "share_of_its_oxygens_on_Si": 0.58, "share_of_its_oxygens_on_Hf": 0.42}}, "Si_O_Si_bridges": 38, "oxygens_on_one_Si": 20, "O_O_bonds": 0}, "structure_from_the_learned_potentials": {"cell_angstrom": [10.5, 10.5, 29.0], "elements": "Si O O O O Si Si O O O Si O Si O O Si Si O Si Si O O O O O O O Si O O Si O O O O O O O Si O Si Si O O Si O Si O O O O Si O O O O Si O O O Si O O Si O O Si O O Si Si Si O O O O Hf O O Hf Hf O O O O O Hf O O O O O Hf O O O Hf O O O O O O Hf O O Hf Hf Hf O O O O O Hf O O Hf Hf Hf O O Hf O O Hf O O O O Hf Hf O O Hf O Hf O Hf Hf O Hf Hf O O O Lu Sn Lu O O O O O O O O Lu Lu O O Sn Lu Lu O", "tags": "111110100100100011010101010011010011110010011010100100100001111001011011112111211211121112121122212211112122121221111112222221212122112222122222111111111111111111111", "positions_angstrom": [[1.639, 5.365, 16.315], [5.791, 7.378, 11.981], [1.441, 6.047, 11.991], [8.318, 7.612, 12.927], [8.312, 5.673, 17.745], [1.683, 9.349, 5.856], [9.161, 6.914, 9.536], [3.358, 4.165, 8.452], [4.925, 0.256, 5.614], [8.538, 8.218, 10.332], [9.61, 0.079, 6.041], [5.833, 0.377, 8.081], [4.064, 2.824, 11.257], [0.012, 7.313, 8.733], [5.95, 8.423, 5.284], [5.747, 9.278, 8.35], [8.135, 2.088, 9.983], [2.987, 3.876, 11.963], [7.364, 8.308, 6.128], [6.78, 3.928, 11.766], [2.105, 6.207, 7.7], [0.23, 3.707, 11.71], [8.967, 1.576, 5.862], [8.279, 10.151, 12.423], [4.511, 8.769, 7.405], [5.606, 8.971, 9.89], [7.072, 8.589, 7.712], [4.584, 9.181, 5.811], [9.579, 1.598, 10.585], [1.153, 1.288, 12.351], [1.116, 0.447, 8.161], [6.662, 2.928, 13.078], [8.209, 4.13, 6.553], [3.106, 8.949, 5.133], [7.178, 5.33, 12.383], [3.764, 6.049, 13.153], [7.902, 3.564, 10.662], [5.441, 9.692, 12.574], [8.014, 2.541, 6.785], [8.266, 6.064, 8.453], [6.927, 6.77, 13.009], [0.682, 6.831, 7.328], [0.907, 7.991, 6.25], [4.341, 1.716, 12.413], [5.057, 8.694, 11.339], [1.533, 2.036, 8.146], [8.873, 8.745, 11.858], [8.243, 2.182, 8.356], [1.267, 4.942, 9.684], [2.145, 10.183, 7.168], [6.48, 2.259, 6.377], [10.358, 2.157, 11.911], [10.131, 0.107, 7.598], [10.202, 5.732, 6.672], [6.902, 1.208, 10.599], [7.892, 6.78, 5.959], [8.597, 5.654, 6.903], [3.987, 2.076, 7.186], [8.492, 9.428, 5.721], [9.575, 5.935, 10.764], [0.433, 5.135, 11.045], [3.495, 6.028, 10.328], [10.473, 8.737, 12.158], [5.31, 1.259, 6.818], [0.48, 10.253, 5.162], [3.534, 2.11, 9.903], [3.064, 2.584, 8.384], [1.326, 10.338, 9.634], [3.477, 8.592, 11.539], [2.675, 5.5, 9.019], [3.021, 5.556, 11.867], [6.203, 3.598, 18.722], [0.898, 9.894, 17.345], [4.709, 2.453, 15.531], [1.962, 9.362, 22.053], [9.066, 0.222, 17.95], [5.559, 8.887, 17.375], [2.155, 1.684, 18.102], [8.96, 9.362, 22.052], [2.348, 9.291, 15.974], [1.753, 6.605, 19.673], [3.712, 9.035, 23.866], [9.867, 9.027, 15.306], [6.394, 3.947, 17.134], [0.204, 0.259, 20.129], [1.957, 1.389, 21.852], [10.016, 5.023, 18.377], [0.228, 5.364, 20.222], [9.828, 2.925, 18.678], [5.461, 4.11, 22.052], [3.791, 0.251, 20.195], [8.962, 4.114, 22.055], [5.299, 6.632, 19.648], [3.492, 9.95, 17.631], [3.71, 1.343, 23.806], [0.21, 6.595, 23.816], [3.712, 10.474, 22.335], [6.388, 4.934, 19.648], [7.211, 6.594, 23.811], [1.962, 4.113, 22.05], [10.149, 5.442, 13.922], [7.351, 0.076, 20.233], [7.477, 8.226, 16.895], [5.636, 0.923, 19.718], [0.213, 3.784, 23.865], [7.179, 2.465, 19.39], [5.46, 7.889, 23.442], [0.21, 10.476, 22.336], [6.718, 2.756, 15.306], [7.209, 3.784, 23.867], [0.667, 2.318, 15.061], [0.21, 9.037, 23.865], [8.958, 1.39, 21.855], [2.24, 8.425, 19.41], [3.907, 1.427, 17.124], [2.184, 8.814, 13.984], [5.746, 0.46, 17.677], [8.96, 1.292, 19.681], [6.962, 6.009, 16.424], [8.96, 7.89, 23.442], [8.962, 6.641, 21.858], [3.712, 6.593, 23.814], [5.46, 2.638, 23.441], [5.458, 1.389, 21.855], [0.21, 1.343, 23.808], [2.031, 10.362, 19.253], [7.209, 9.035, 23.866], [1.571, 6.917, 15.77], [5.458, 6.637, 21.858], [4.277, 8.524, 15.801], [8.961, 2.638, 23.441], [1.96, 7.891, 23.445], [4.811, 2.682, 18.776], [6.312, 6.859, 14.502], [0.211, 5.228, 22.342], [5.462, 9.36, 22.05], [3.712, 5.227, 22.34], [7.211, 1.342, 23.812], [9.515, 8.806, 17.315], [7.211, 5.225, 22.34], [1.959, 6.641, 21.861], [1.961, 2.638, 23.438], [7.212, 10.476, 22.338], [3.71, 3.784, 23.865], [9.311, 2.242, 13.182], [2.755, 0.723, 15.495], [2.701, 2.576, 14.276], [9.687, 3.748, 14.724], [0.234, 1.683, 17.098], [0.109, 4.597, 16.442], [6.911, 0.812, 14.469], [5.352, 3.792, 11.004], [5.498, 8.584, 19.312], [2.546, 4.346, 15.48], [1.764, 5.426, 17.971], [8.685, 2.175, 15.811], [7.702, 4.526, 15.068], [1.708, 9.857, 11.568], [0.35, 7.376, 13.963], [5.413, 6.639, 17.58], [3.599, 5.81, 20.095], [6.362, 0.923, 12.515], [4.201, 7.947, 13.79], [9.004, 0.417, 14.39], [10.349, 7.291, 18.314]]}, "structure_after_r2SCAN": {"cell_angstrom": [10.5, 10.5, 29.0], "elements": "Si O O O O Si Si O O O Si O Si O O Si Si O Si Si O O O O O O O Si O O Si O O O O O O O Si O Si Si O O Si O Si O O O O Si O O O O Si O O O Si O O Si O O Si O O Si Si Si O O O O Hf O O Hf Hf O O O O O Hf O O O O O Hf O O O Hf O O O O O O Hf O O Hf Hf Hf O O O O O Hf O O Hf Hf Hf O O Hf O O Hf O O O O Hf Hf O O Hf O Hf O Hf Hf O Hf Hf O O O Lu Sn Lu O O O O O O O O Lu Lu O O Sn Lu Lu O", "tags": "111110100100100011010101010011010011110010011010100100100001111001011011112111211211121112121122212211112122121221111112222221212122112222122222111111111111111111111", "positions_angstrom": [[1.583, 5.294, 16.125], [5.806, 7.319, 11.863], [1.468, 5.982, 11.993], [8.314, 7.561, 12.84], [8.256, 5.637, 17.596], [1.683, 9.349, 5.856], [9.163, 6.9, 9.526], [3.358, 4.165, 8.452], [4.925, 0.256, 5.614], [8.494, 8.201, 10.269], [9.61, 0.079, 6.041], [5.833, 0.377, 8.081], [4.086, 2.765, 11.196], [0.012, 7.313, 8.733], [5.95, 8.423, 5.284], [5.747, 9.278, 8.35], [8.143, 2.029, 9.963], [2.988, 3.8, 11.882], [7.364, 8.308, 6.128], [6.786, 3.864, 11.711], [2.105, 6.207, 7.7], [0.236, 3.645, 11.634], [8.967, 1.576, 5.862], [8.215, 10.099, 12.358], [4.511, 8.769, 7.405], [5.634, 8.998, 9.886], [7.072, 8.589, 7.712], [4.584, 9.181, 5.811], [9.602, 1.515, 10.51], [1.179, 1.273, 12.299], [1.116, 0.447, 8.161], [6.645, 2.853, 13.004], [8.209, 4.13, 6.553], [3.106, 8.949, 5.133], [7.164, 5.277, 12.306], [3.843, 5.927, 13.092], [7.937, 3.503, 10.643], [5.368, 9.618, 12.537], [8.014, 2.541, 6.785], [8.266, 6.064, 8.453], [6.919, 6.722, 12.912], [0.682, 6.831, 7.328], [0.907, 7.991, 6.25], [4.338, 1.635, 12.329], [5.035, 8.626, 11.283], [1.533, 2.036, 8.146], [8.838, 8.718, 11.785], [8.243, 2.182, 8.356], [1.264, 4.947, 9.674], [2.145, 10.183, 7.168], [6.48, 2.259, 6.377], [10.359, 2.097, 11.831], [10.131, 0.107, 7.598], [10.202, 5.732, 6.672], [6.903, 1.155, 10.556], [7.892, 6.78, 5.959], [8.597, 5.654, 6.903], [3.987, 2.076, 7.186], [8.492, 9.428, 5.721], [9.588, 5.934, 10.761], [0.429, 5.104, 11.041], [3.517, 5.994, 10.316], [10.436, 8.73, 12.057], [5.31, 1.259, 6.818], [0.48, 10.253, 5.162], [3.553, 2.048, 9.856], [3.064, 2.584, 8.384], [1.337, 10.328, 9.624], [3.459, 8.484, 11.421], [2.675, 5.5, 9.019], [3.044, 5.476, 11.83], [6.117, 3.562, 18.562], [0.838, 9.866, 17.168], [4.629, 2.41, 15.338], [1.904, 9.336, 21.819], [9.0, 0.184, 17.724], [5.536, 8.86, 17.172], [2.098, 1.652, 17.922], [8.903, 9.336, 21.818], [2.288, 9.256, 15.82], [1.702, 6.568, 19.449], [3.654, 9.01, 23.632], [9.84, 8.952, 15.15], [6.296, 3.918, 16.976], [0.13, 0.21, 19.902], [1.9, 1.363, 21.618], [9.962, 4.956, 18.185], [0.179, 5.329, 20.004], [9.771, 2.878, 18.475], [5.403, 4.084, 21.818], [3.735, 0.208, 19.985], [8.904, 4.088, 21.821], [5.24, 6.628, 19.45], [3.431, 9.943, 17.449], [3.653, 1.317, 23.572], [0.152, 6.569, 23.582], [3.655, 10.449, 22.101], [6.312, 4.91, 19.463], [7.154, 6.568, 23.577], [1.905, 4.088, 21.816], [10.058, 5.369, 13.722], [7.296, 0.035, 20.006], [7.448, 8.193, 16.724], [5.572, 0.861, 19.502], [0.156, 3.758, 23.631], [7.111, 2.43, 19.194], [5.403, 7.863, 23.208], [0.152, 10.451, 22.102], [6.642, 2.703, 15.191], [7.152, 3.758, 23.633], [0.582, 2.265, 14.915], [0.153, 9.011, 23.631], [8.901, 1.364, 21.621], [2.199, 8.38, 19.161], [3.842, 1.408, 16.94], [2.14, 8.765, 13.813], [5.693, 0.446, 17.441], [8.891, 1.254, 19.464], [6.901, 5.947, 16.282], [8.903, 7.864, 23.208], [8.905, 6.615, 21.624], [3.655, 6.568, 23.58], [5.403, 2.612, 23.207], [5.401, 1.363, 21.621], [0.153, 1.318, 23.574], [1.98, 10.326, 19.069], [7.152, 9.009, 23.632], [1.536, 6.837, 15.565], [5.401, 6.611, 21.624], [4.2, 8.466, 15.671], [8.904, 2.612, 23.207], [1.902, 7.865, 23.211], [4.736, 2.636, 18.603], [6.286, 6.848, 14.391], [0.154, 5.203, 22.108], [5.404, 9.334, 21.815], [3.654, 5.201, 22.106], [7.154, 1.316, 23.578], [9.47, 8.753, 17.152], [7.154, 5.2, 22.106], [1.902, 6.615, 21.627], [1.904, 2.612, 23.203], [7.155, 10.45, 22.104], [3.653, 3.758, 23.631], [9.268, 2.152, 13.055], [2.684, 0.662, 15.311], [2.617, 2.486, 14.099], [9.598, 3.696, 14.573], [0.193, 1.626, 16.932], [0.034, 4.578, 16.241], [6.844, 0.734, 14.395], [5.366, 3.732, 10.933], [5.447, 8.587, 19.098], [2.472, 4.266, 15.291], [1.72, 5.353, 17.77], [8.615, 2.142, 15.674], [7.633, 4.474, 14.934], [1.733, 9.804, 11.564], [0.294, 7.305, 13.81], [5.352, 6.622, 17.39], [3.552, 5.779, 19.862], [6.329, 0.836, 12.444], [4.167, 7.862, 13.692], [8.949, 0.364, 14.318], [10.321, 7.242, 18.11]]}, "run_times": ["melt and quench of 2 cells with the learned potential PET-MAD, 64 runs (165 atoms): 3,863 to 7,156 s each on 4 vCPUs (AMD EPYC).", "r²SCAN relaxation, 128 runs (165 atoms): 141 to 1,082 s each on 16 vCPUs (AMD EPYC, Intel Xeon).", "HSE06 single point, 4 runs (165 atoms): 471 to 678 s each on 16 vCPUs (AMD EPYC)."]}